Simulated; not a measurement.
{"formula": "C28H26N4O6", "space_group": "P-1", "property": "Bader charges", "method": {"name": "r²SCAN+rVV10, with Bader's analysis of an all-electron density by linearised augmented plane waves (LAPW), on the structure that was relaxed by PAW", "program": "dft", "known_error": "We give no figure for the error by LAPW, which is used since the crystal has a C–C bond under 1.3 Å. How the electrons of a short C–C bond, triple or double, are divided between its two carbons is sensitive to the method and the basis, so those carbons' own charges are less sure than an element's mean."}, "notes": ["Sites are numbered by element in the order of the structure's list, and are given only where an element's atoms differ by 0.05 e or more.", "A Bader charge is not an oxidation state: in a salt it's usually smaller, and in an alloy it also counts how the atoms share the space.", "Our own script averages the atoms' charges, and gives any maximum of the density on a bond between two like atoms of a non-metal or metalloid to those atoms.", "The remaining notes are on the crystal's structure and ground state.", "In a crystal of molecules, the gap in r²SCAN+rVV10 was typically 35 to 45% narrower than by G₀W₀ in our tests."], "values": {"mean_charges_e": {"C": 0.26, "H": 0.21, "O": -1.27, "N": -1.24}, "charges_of_unlike_sites_e": {"C1": 1.54, "C2": 0.09, "C3": 1.75, "C4": 0.38, "C5": -0.11, "C6": 0.0, "C7": 0.01, "C8": -0.09, "C9": -0.02, "C10": -0.02, "C11": 0.33, "C12": 0.03, "C13": -0.02, "C14": -0.28, "H1": 0.05, "H2": 0.05, "H3": 0.07, "H4": 0.06, "H5": 0.5, "H6": 0.07, "H7": 0.24, "H8": 0.52, "H9": 0.51, "H10": 0.03, "H11": 0.04, "H12": 0.06, "H13": 0.5, "N1": -1.31, "N2": -1.16}, "mean_basin_volumes_Å3": {"C": 11.3, "H": 5.2, "O": 16.8, "N": 13.0}}, "structure": {"cell": {"a": 4.912, "b": 9.764, "c": 13.383, "alpha": 85.85, "beta": 82.58, "gamma": 85.65}, "sites": [["C", "2i", 0.0313, 0.4439, 0.0401], ["C", "2i", 0.0638, 0.2668, 0.6227], ["C", "2i", 0.0734, 0.1548, 0.112], ["C", "2i", 0.1458, 0.7368, 0.846], ["C", "2i", 0.1157, 0.7415, 0.4505], ["C", "2i", 0.1591, 0.392, 0.645], ["C", "2i", 0.1487, 0.1452, 0.6758], ["C", "2i", 0.2711, 0.7619, 0.5109], ["C", "2i", 0.3328, 0.3938, 0.7185], ["C", "2i", 0.3211, 0.1486, 0.7496], ["C", "2i", 0.388, 0.7188, 0.1516], ["C", "2i", 0.4056, 0.1826, 0.364], ["C", "2i", 0.416, 0.2726, 0.772], ["C", "2i", 0.4412, 0.7888, 0.5775], ["H", "2i", 0.0848, 0.702, 0.7769], ["H", "2i", 0.0974, 0.4867, 0.604], ["H", "2i", 0.0778, 0.0482, 0.6589], ["H", "2i", 0.1826, 0.6995, 0.1897], ["H", "2i", 0.2035, 0.8402, 0.0405], ["H", "2i", 0.3415, 0.7843, 0.8262], ["H", "2i", 0.2815, 0.1538, 0.3096], ["H", "2i", 0.3745, 0.5947, 0.9392], ["H", "2i", 0.308, 0.9345, 0.1248], ["H", "2i", 0.4089, 0.4908, 0.7338], ["H", "2i", 0.3832, 0.0523, 0.7884], ["H", "2i", 0.4537, 0.6333, 0.1041], ["H", "2i", 0.452, 0.1402, 0.9605], ["O", "2i", 0.1049, 0.1403, 0.0183], ["O", "2i", 0.2031, 0.0853, 0.1753], ["O", "2i", 0.2657, 0.4184, 0.0637], ["N", "2i", 0.1845, 0.623, 0.9187], ["N", "2i", 0.362, 0.8455, 0.0846]], "relaxed_in": "r²SCAN+rVV10", "starting_structure": "a measured one from the Crystallography Open Database"}, "ground_state": {"method": "r²SCAN+rVV10", "program": "dft", "energy_above_hull_meV_per_atom": 273, "magnetic_order": "none"}, "notes_on_the_results": {"notes": ["The basins leave out 5% of the cell, where the density is under 0.001 electrons per bohr³.", "The remaining notes are on the crystal's structure and ground state.", "Its volume ends 6% smaller than in the measured structure from which it began. The calculation leaves out thermal and zero-point expansion."]}, "run_times": {"this_property": ["r²SCAN+rVV10 all-electron LAPW single point with Bader charges (64 atoms, 64 k-points): 9.6 min on 16 vCPUs (Intel Xeon)."]}}